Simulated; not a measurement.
{"formula": "Ag2CdSnSeS3", "space_group": "Cm", "property": "point defect", "of": {"defect": "Sn vacancy"}, "method": {"name": "HSE06 supercell at one k-point, with the atoms held where r²SCAN+rVV10 left them after a search in PBEsol, and corrected for its size", "program": "VASP 6.6.1, with our DFT code for the band gap and the permittivities, our DFT code for the step to the valence-band top, and pydefect 0.10.1 for the correction", "known_error": "This sort of defect wasn't checked systematically, but donors' levels deeper than 0.1 eV were 0.3 eV from measured ones on average, and anion vacancies' 0.5 eV. Any check of this hybrid's levels against measurement, here or in the notes, used r²SCAN's step from the supercell's highest filled level to the valence-band top. None was repeated with the hybrid's own step, which is used here. That step is calculated in our DFT code, and is taken to be the same in VASP."}, "notes": ["The remaining notes are on the crystal's structure and ground state.", "r²SCAN+rVV10 puts Cu's and Ag's filled d levels too high, so such a compound's gap is typically 0.6 to 1.1 eV too narrow, and can close."], "caution": "Some of these results are doubtful; see the notes after them.", "values": {"host_band_gap_eV": 1.13, "stable_charges": [2, 1, 0], "transition_levels": [{"charges": "+2/+1", "above_valence_band_eV": 0.55, "below_conduction_band_eV": 0.58}, {"charges": "+1/0", "above_valence_band_eV": 0.82, "below_conduction_band_eV": 0.31}]}, "structure": {"cell": {"a": 8.214, "b": 8.092, "c": 7.252, "beta": 124.16}, "sites": [["Ag", "4b", 0, 0.2295, 0], ["Cd", "2a", 0.4849, 0, 0.481], ["Sn", "2a", 0.9853, 0, 0.4856], ["Se", "2a", 0.3576, 0, 0.7452], ["S", "2a", 0.8603, 0, 0.7182], ["S", "4b", 0.3681, 0.261, 0.2417]], "relaxed_in": "r²SCAN+rVV10", "starting_structure": "a calculated one from the Open Quantum Materials Database"}, "ground_state": {"method": "r²SCAN+rVV10", "program": "our DFT code", "energy_above_hull_meV_per_atom": 23, "magnetic_order": "none"}, "notes_on_the_results": {"notes": ["Charges from +2 to −4 were calculated, in a supercell of 48 atoms whose images lie 10.9 Å apart. There, at one mean-value k-point, away from Γ, VASP relaxed 50 defect structures with PBEsol, and then, with r²SCAN+rVV10, the best at each charge that the defect held. A relaxation stops, often at its first step in the second functional, once it is predicted to gain under 4 meV more in the first or 8 meV in the second, and that gain is counted. One that runs out of steps may have up to 50 meV left. The size correction (after Kumagai and Oba) uses a static permittivity of 9.0 to 10.1 by axis, from our DFT code's perturbation theory with r²SCAN. That functional gives this crystal a direct gap of only 0.52 eV, so the permittivity is a rough one, from a coarse k-mesh that avoids the points of high symmetry.", "VASP then ran HSE06 on six of the defect's structures and on the perfect cell, with the atoms held. Those are the states that were stable in r²SCAN or might become so, and the hybrid hasn't tested any other charge. The valence-band top is the perfect cell's highest level, moved by HSE06's own step from its k-point to the true top, and the gap of 1.1 eV is HSE06's by our DFT code. These values leave out spin–orbit coupling, which hardly changes the ground state's gap. The step from the perfect cell's highest filled level to the valence-band top is 0.20 eV, by two HSE06 runs in our DFT code on r²SCAN+rVV10's structures: the perfect supercell at its one k-point, and the crystal's own cell on a k-mesh. Having only one k-point shifts that level, usually downwards through the exact exchange, and counting the step from it cancels that error.", "A hybrid can put a charge's structures and spins in another order than r²SCAN+rVV10 does, and tends to favour bonds between anions. So any other one that r²SCAN+rVV10 had relaxed was to be repeated too, if by r²SCAN+rVV10's differences of energy it would come within 0.2 eV of being stable in HSE06, within 0.5 eV at a charge that HSE06 hadn't yet run, or within 0.8 eV where it has more such bonds than r²SCAN+rVV10's choice. That added one run, at a charge of 0, but that changes none of the stable states.", "As the Fermi level rises through the gap, the defect's charge goes from +2 to +1, then 0. (+2/+1) lies 0.55 eV above the valence-band top and 0.58 eV below the conduction-band bottom. (+1/0) lies 0.82 eV above the valence-band top and 0.31 eV below the conduction-band bottom. No negative state was found to be stable in the gap.", "Counting from the valence-band top, the study from r²SCAN+rVV10's energies, in the same gap, has (+2/+1) at 0.44 eV; (+1/0) at 0.79 eV.", "At a charge of 0, one Se atom nearby moves 2.1 Å, into the empty site, and then has 2 S at 2.26 Å and 1 Ag at 2.67 Å. At a charge of +1, with one unpaired electron and 80% of the atoms' spin on one Se and three S, one Se atom nearby moves 2.8 Å, into the empty site, and then has 3 S at 2.37 Å. At a charge of +2, one Se atom nearby moves 2.5 Å, into the empty site, and then has 3 S at 2.26 Å.", "At a charge of −4 at least one starting structure didn't settle, or rearranged the whole cell, and is left out. At a charge of −2 or above, the vacancy's holes can bond the anions around it in many ways. So further starting structures brought those anions together, or moved one towards the empty site. The most promising new structures, if any, were also relaxed in r²SCAN+rVV10, and count where it finds them clearly lower. A still lower one isn't ruled out.", "At a charge of 0, +1 and +2 it has in effect become Se on Sn's site beside a vacancy of Se. No barrier to that change was calculated, so a plain vacancy may persist, with other levels. Only the nearest neighbours are listed, so longer bonds may be left out."]}, "run_times": {"this_property": ["Our DFT code, r²SCAN single point, 2 runs (8 atoms): 11 s (60 k-points) and 22 s (180 k-points) on 4 vCPUs (AMD EPYC).", "Our DFT code, r²SCAN single point with band energies (8 atoms, 128 k-points, bands at 172 k-points): 14 s on 16 vCPUs (AMD EPYC).", "Our DFT code, r²SCAN single point with band energies, 2 runs (8 atoms): 13 s (100 k-points, bands at 4 k-points) and 18 s (128 k-points, bands at 5 k-points) on 4 vCPUs (AMD EPYC).", "Our DFT code, HSE06 single point with band energies (8 atoms, 75 k-points, bands at 1 k-point): 82 s on 16 vCPUs (AMD EPYC).", "Our DFT code, r²SCAN DFPT permittivity and Born charges with their ground state (8 atoms, 45 k-points): 95 s on 16 vCPUs (AMD EPYC).", "Our DFT code, r²SCAN DFPT Γ-point phonons with their ground state (8 atoms, 45 k-points): 7.3 min on 16 vCPUs (AMD EPYC).", "pydefect, finite-size charge corrections, 61 runs: 2 to 3 s each on 4 vCPUs, summing to 2.2 min.", "Our DFT code, HSE06 single point of the perfect supercell for the step to the valence-band top (48 atoms, 1 k-point): 32 s on 16 vCPUs (Intel Xeon).", "Our DFT code, HSE06 single point with band edges for the step to the valence-band top (8 atoms, 125 k-points): 37 s on 16 vCPUs (Intel Xeon).", "Its runs, timed or not, include those on the perfect crystal, and the semilocal search for the defect's structures."]}}